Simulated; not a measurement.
{"formula": "ZrPt6Zn5", "space_group": "Cmmm", "property": "relaxed structure and formation energy", "method": {"name": "r²SCAN", "program": "our DFT code", "known_error": "On alloys and other crystals with few anions or none in our tests, it missed measured formation enthalpies by 0.05 eV per atom and volumes by 1.5% on average. Its competing phases and elements may have used any of our builds. Put on one zero, their energies agreed within 0.13 meV per atom in nine of ten, but about one magnetic run in fifty ended in another state."}, "notes": ["A learned potential took the relaxation's first steps, and DFT finished it. No distortion of lower symmetry was looked for, except any that an order of spins or orbitals brings, so the crystal may be unstable against one.", "The values with spin–orbit coupling rest on a further run, with no atom moved. All the others leave it out. In our tests on six compounds, our DFT code and VASP differed by 0.01 eV per atom on average in the coupling's effect on the formation energy.", "The hull is built from a list of measured and predicted phases of these elements, in the same method. Most of those were relaxed by a learned potential and then loosely by DFT, which in a few left the potential's cell as it was.", "In our tests the cohesive energies of 22 transition metals missed by 0.4 eV per atom on average, and a compound carries its elements' errors in proportion.", "The states at the Fermi level are averaged over about 0.1 eV.", "A label such as Pt1 counts that element's sites, in the structure's order.", "The formation energy is relative to ω-Zr (lower in r²SCAN than its usual form), fcc Pt and hcp Zn.", "Our list of phases has no other structure of this formula, so none was compared."], "structure": {"cell": {"a": 4.083, "b": 12.127, "c": 7.206}, "sites": [["Zr", "2a", 0, 0, 0], ["Pt", "4l", 0, 0.5, 0.2572], ["Pt", "8n", 0, 0.1687, 0.2577], ["Zn", "2d", 0, 0, 0.5], ["Zn", "4i", 0, 0.3264, 0], ["Zn", "4j", 0, 0.3366, 0.5]], "relaxed_in": "r²SCAN", "before_relaxation": {"source": "a calculated one from the Alexandria database", "space_group": "Cmmm", "cell": {"a": 4.109, "b": 12.239, "c": 7.316}, "sites": [["Zr", "2a", 0, 0, 0], ["Pt", "4l", 0, 0.5, 0.2566], ["Pt", "8n", 0, 0.1685, 0.2564], ["Zn", "2d", 0, 0, 0.5], ["Zn", "4i", 0, 0.3269, 0], ["Zn", "4j", 0, 0.3358, 0.5]]}}, "values": {"formation_energy_eV_per_atom": -0.73, "energy_above_hull_meV_per_atom": 18, "cohesive_energy_eV_per_atom": 4.66, "band_gap_eV": 0.0, "states_at_fermi_level_per_eV_per_atom": 0.2, "unenhanced_sommerfeld_coefficient_mJ_per_K2_per_mol_of_atoms": 0.48, "density_g_per_cm3": 14.79, "volume_Å3_per_atom": 14.87, "magnetic_order": "none", "formation_energy_with_spin_orbit_eV_per_atom": -0.699, "band_gap_with_spin_orbit_eV": 0.0, "states_at_fermi_level_with_spin_orbit_per_eV_per_atom": 0.21, "dimensions_of_bonding": 3, "is_polar": false, "nearest_neighbours_Å": {"Pt–Zn": 2.64, "Zr–Pt": 2.76}, "neighbours": {"Zr": "8 Pt at 2.76 Å and 4 Zn at 2.93 Å [cuboctahedron]", "Pt1": "6 Zn (2 at 2.64, 2 at 2.69 and 2 at 2.81 Å), 2 Zr at 2.76 Å and 4 Pt at 2.89 Å [cuboctahedron]", "Pt2": "7 Zn at 2.67 to 2.76 Å, 1 Zr at 2.76 Å and 4 Pt (2 at 2.84 and 2 at 2.89 Å) [cuboctahedron]", "Zn1": "8 Pt at 2.69 Å and 4 Zn at 2.84 Å [cuboctahedron]", "Zn2": "8 Pt (2 at 2.67, 4 at 2.76 and 2 at 2.81 Å), 2 Zn at 2.76 Å and 2 Zr at 2.93 Å [cuboctahedron]", "Zn3": "8 Pt (2 at 2.64, 2 at 2.68 and 4 at 2.69 Å) and 4 Zn (2 at 2.84 and 2 at 2.93 Å) [cuboctahedron]"}, "lowest_mixture_of_other_formulas": [{"formula": "PtZn", "space_group": "P4/mmm", "share_of_atoms": 0.667, "formation_energy_eV_per_atom": -0.632, "structure_is_from": "the Materials Project"}, {"formula": "ZrPt2Zn", "space_group": "Pmmn", "share_of_atoms": 0.333, "formation_energy_eV_per_atom": -0.978, "structure_is_from": "OQMD"}], "energy_above_that_mixture_meV_per_atom": 18}, "notes_on_the_results": {"notes": ["No lower state came from starting with parallel spins."]}, "run_times": {"relaxation_and_ground_state": ["The learned potential PET-MAD, first guess at the structure, which DFT may not use (12 atoms): 13 s on 4 vCPUs (Intel Xeon).", "Our DFT code, r²SCAN single point, 5 runs (12 atoms): from 19 s (192 k-points, spin-polarised, light settings) to 58 s (480 k-points) on 4 vCPUs (Intel Xeon), summing to 2.8 min.", "Our DFT code, r²SCAN relaxation, 2 runs (12 atoms, 4 steps): 7 s (216 k-points) and 14 s (480 k-points) on 16 vCPUs (AMD EPYC).", "Our DFT code, r²SCAN single point with band energies (12 atoms, 240 k-points, bands at 204 k-points): 18 s on 16 vCPUs (AMD EPYC).", "Our DFT code, r²SCAN single point with density of states (12 atoms, 96 k-points, 768-point k-mesh for the density of states): 9 s on 16 vCPUs (AMD EPYC).", "Our DFT code, r²SCAN+SOC single point with density of states (12 atoms, 96 k-points, 768-point k-mesh for the density of states): 31 s on 16 vCPUs (AMD EPYC).", "Together these used 33 vCPU-minutes."]}}